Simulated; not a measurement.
{"formula": "SrCaNi8Sn4", "space_group": "I422", "property": "Mössbauer parameters", "of": {"nucleus": "119Sn"}, "method": {"name": "r²SCAN", "program": "dft", "known_error": "In our tests its isomer shifts missed 27 measured ones by 0.12 mm/s on average, and its splittings were typically a quarter off, and too large for tin(II)."}, "notes": ["The parameters are for atoms at rest. Velocities are for the γ ray of 23.87 keV. The splitting has the sign of eQVzz, for the excited level's tabulated quadrupole moment Q of −132 mb (Stone, IAEA, INDC(NDS)-0833, 2021).", "The isomer shift is against CaSnO₃ or SnO₂, from the density at the nucleus by a straight line that is fitted to the measured shifts of 27 sites. How well it ranks similar crystals hasn't been tested.", "Spin–orbit coupling is left out, which can move the gradients at and beside Sn. In our tests it moved some heavy elements' by next to nothing, and Bi's in Bi₂Se₃ by over half."], "values": {"sites": {"Sn": {"isomer_shift_mm_per_s": 1.48, "quadrupole_splitting_mm_per_s": -0.97, "Vzz_1e21_V_per_m2": 11.0, "asymmetry": 0.62, "Vzz_axis": "at right angles to c"}}}, "structure": {"cell": {"a": 7.749, "c": 7.739}, "sites": [["Sr", "2a", 0, 0, 0], ["Ca", "2b", 0, 0, 0.5], ["Ni", "16k", 0.1349, 0.3606, 0.587], ["Sn", "8j", 0.3405, 0.8405, 0.25]], "relaxed_in": "r²SCAN", "starting_structure": "a calculated one from the Materials Project"}, "ground_state": {"method": "r²SCAN", "program": "dft", "energy_above_hull_meV_per_atom": 10, "magnetic_order": "none"}, "notes_on_the_results": {"notes": ["By Löwdin's projections, Sn's valence shell holds 1.40 s and 3.16 p electrons, of which the p orbital along the axis of Vzz holds 1.02 electrons, and the two across it 1.07 each on average. These counts move charge from anions to cations, so they compare only between sites with like neighbours, and to about 0.03 electron. In our tests an imbalance of under 0.2 electron followed the gradient poorly. In a few test crystals an s electron was worth about +3.6 mm/s of shift, and a p electron −0.4."]}, "run_times": {"this_property": ["r²SCAN single point with electric field gradients (14 atoms, 864 k-points): 23 s on 16 vCPUs (AMD EPYC).", "r²SCAN single point with electric field gradients (14 atoms, 8×8×8 k-mesh): 45 s on 4 vCPUs (AMD EPYC).", "r²SCAN single point (14 atoms, 8×8×8 k-mesh): 90 s on 4 vCPUs (AMD EPYC).", "Together these used 15 vCPU-minutes."]}}